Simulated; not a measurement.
{"material": "amorphous Sb₅₁Si₁₃Te₃₆", "nominal_atomic_percent": {"Sb": 51.0, "Si": 13.0, "Te": 36.0}, "how_its_cells_were_made": "A learned potential (a NEP) cooled 6 melts of about 100 atoms (starting temperature 1200 K) at 0.7 K/ps, under 0.3 GPa, and another, PET-MAD, annealed them. VASP, in r²SCAN+rVV10 without spin, then relaxed each glass's atoms and volume at 0 K. The melts were cooled under a load, which was chosen to bring six trial glasses near their measured densities. So fast a quench leaves more disorder than a real glass has, and the composition may really crystallise or unmix.", "cell": "Number 3 of 6. One cell's values scatter about the glass's.", "atoms_in_the_cell": {"Sb": 50, "Si": 13, "Te": 35}, "structure": {"method": "A learned potential's quench, last relaxed in r²SCAN+rVV10 by our DFT code.", "cubic_cell_side_angstrom": 14.912, "positions_angstrom": {"Sb": [[9.99, 1.51, 2.03], [9.39, 4.8, 14.55], [13.39, 8.75, 11.3], [1.68, 6.26, 0.37], [5.05, 5.45, 8.09], [7.23, 8.79, 1.67], [10.09, 8.73, 1.19], [0.67, 1.76, 4.78], [2.57, 14.69, 5.71], [5.78, 7.84, 6.71], [7.48, 8.56, 12.55], [5.48, 4.77, 12.16], [14.17, 3.34, 9.2], [11.47, 8.02, 9.3], [13.27, 9.41, 0.5], [12.75, 10.78, 2.99], [9.49, 6.01, 6.21], [2.24, 9.32, 7.99], [2.57, 2.54, 2.71], [7.91, 14.29, 3.3], [10.35, 5.66, 10.49], [13.27, 0.1, 12.47], [3.96, 4.3, 5.72], [6.97, 3.51, 4.01], [0.21, 12.37, 3.53], [12.59, 2.84, 11.8], [0.36, 5.68, 4.55], [1.78, 9.99, 4.1], [6.18, 2.65, 10.07], [10.11, 14.39, 5.2], [5.59, 11.88, 12.27], [6.62, 11.32, 8.36], [14.65, 11.51, 14.04], [4.57, 0.68, 11.96], [3.57, 8.21, 14.3], [11.42, 12.71, 1.32], [1.46, 13.88, 9.65], [10.28, 1.65, 8.42], [8.44, 10.55, 4.25], [7.67, 6.65, 10.33], [12.93, 5.25, 1.27], [12.12, 14.79, 3.16], [3.73, 5.2, 2.16], [4.64, 0.9, 4.0], [6.41, 14.25, 13.74], [10.28, 6.02, 2.09], [1.25, 3.87, 6.65], [1.74, 9.88, 12.72], [1.34, 3.09, 12.76], [8.4, 8.15, 7.9]], "Si": [[13.67, 7.34, 5.9], [13.2, 6.56, 8.04], [0.93, 12.72, 1.08], [10.34, 1.65, 11.04], [3.15, 12.04, 13.12], [3.17, 12.32, 0.54], [0.78, 0.57, 13.26], [2.33, 14.08, 12.18], [9.03, 12.18, 2.25], [9.91, 8.45, 13.5], [13.73, 14.21, 10.02], [9.93, 13.03, 9.97], [10.78, 6.37, 12.93]], "Te": [[4.6, 1.4, 6.86], [9.82, 14.31, 12.14], [13.05, 0.78, 8.03], [13.29, 3.84, 3.66], [7.48, 3.99, 7.76], [3.45, 6.94, 4.38], [0.12, 7.86, 2.13], [13.32, 6.48, 12.98], [7.27, 6.47, 4.35], [11.4, 7.86, 4.91], [6.92, 3.02, 1.32], [0.38, 6.22, 9.38], [0.29, 0.27, 0.83], [0.79, 11.1, 9.67], [14.6, 9.65, 6.32], [3.36, 6.48, 11.72], [11.34, 10.33, 12.6], [8.5, 14.39, 8.38], [3.83, 10.22, 1.8], [9.8, 3.01, 4.4], [3.44, 11.13, 6.24], [4.97, 13.18, 9.81], [1.99, 2.35, 10.15], [3.96, 2.81, 13.9], [6.3, 12.38, 4.59], [10.42, 11.66, 5.91], [12.09, 4.38, 7.37], [4.51, 14.41, 0.93], [8.32, 2.94, 11.93], [11.7, 2.83, 0.1], [7.67, 11.29, 0.25], [12.27, 12.21, 9.32], [5.05, 9.2, 9.42], [8.67, 10.87, 10.32], [6.87, 6.64, 14.6]]}}, "density": {"method": "The volume that VASP's r²SCAN+rVV10 gave after the learned potential's quench.", "known_error": "It was about 4% under the measured density in 32 chalcogenide glasses and films.", "g_per_cm3": 5.47}, "thermal_conductivity": {"method": "Calculated by the harmonic theory of Allen and Feldman, in r²SCAN+rVV10 without spin, by our plane-wave PAW DFT code. That relaxed the cell's atoms again at its volume, to 0.003 eV/Å, and found its force constants by perturbation theory, at 300 eV and Γ. They were interpolated to 4×4×4 wavevectors. The long-ranged forces of the Born charges are left out in this cell, where the filled and empty levels at that k-point, which may be a defect's, lie within 0.5 eV, and the levels there are smeared by 0.05 eV. A mode's diffusivity sums its couplings to the others by the heat flux, and we gave that sum's delta function a Gaussian's standard deviation of 0.31 meV, which is four spacings of the lower half of the modes. The modes have Bose–Einstein statistics, and the structure is frozen at every temperature. Anharmonicity, the long free paths of sound waves, any electrons' heat and a film's interfaces are left out.", "known_error": "It usually reads low, and it failed its check on changes. For about 35 chalcogenide glasses and films at room temperature, it gave a median of about 0.75 of the measured value, and 0.6 to 1.15 for eight in ten. Most bulk selenides read about 0.7, as did Ge₂Sb₂Te₅, the best-measured film, while one laboratory's films and two Te-rich glasses mostly read high. It followed the changes among bulk Ge–Ga–Se glasses, but among like tellurides it did worse than assuming none. Other temperatures are unchecked, and many such glasses soften or crystallise below 600 K.", "at_300_k_w_per_m_k": 0.126, "along_x_y_and_z_at_300_k_w_per_m_k": [0.13, 0.125, 0.123], "by_temperature_w_per_m_k": {"100 K": 0.119, "150 K": 0.123, "200 K": 0.125, "250 K": 0.126, "300 K": 0.126, "400 K": 0.127, "500 K": 0.127, "600 K": 0.127}}, "run_times": ["r²SCAN+rVV10 relaxation, perturbation theory and Allen–Feldman sums in our DFT code (98 atoms): 950 s on 16 vCPUs (AMD EPYC)."]}